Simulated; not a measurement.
{"material": "amorphous SiO₂/largely crystalline HfO₂ with an oxide layer of 75% Ho and 25% Ti", "family": "dipole layers between amorphous silica and largely crystalline hafnia", "design": {"dopant": "Ti", "codopant": "Ho", "share": 75}, "added_cations_1e14_per_cm2": {"Ho": 5.44, "Ti": 1.81}, "method": "Learned potentials made this structure. NEP89 quenched the two films, and PET-MAD relaxed them, and then, with every mass set to 25 u, melted the middle of the stack at 5000 K, held it at 3200 K for 4.5 ps, cooled it to 1400 K in 9 ps and then to 100 K, and relaxed it. r²SCAN in our DFT code at 500 eV (PAW, Γ point, dipole correction) then relaxed it for up to 12 steps, towards 0.12 eV/Å. Atoms tagged 0 stayed where the potentials put them, and those tagged 2 moved as one body. The undoped stacks' and crystalline oxides' values were calculated beforehand in our DFT code, with the same PAW files. A threshold shift is the vacuum step of a blank, which is the same stack with a layer of HfO₂, less this stack's. The learned potential is poor for open 4f shells, so it melted Y in place of Ho, and only the DFT relaxation tells the two apart. There Ho is trivalent, with its 4f electrons held in the core, so their levels are left out of the gap.", "check_against_measurements": "This method missed its check: for six elements, differences between mean shifts were 0.32 V off, where 0.25 was allowed and predicting no change gives 0.44. That supports a large change's direction, and not its size. The other quantities are unchecked. No measured shift was compared for Ho. Measured with Ti alone, in other stacks: about +0.25 V for 1 nm of its oxide (Maeng et al., Applied Physics Letters 96, 082905, 2010).", "limits": "There is no silicon channel, gate metal or fixed charge, and the layer was put at the interface by hand. The potentials have no explicit long-range electrostatics. PET-MAD's energies favour large dipoles more than r²SCAN's do, so it probably exaggerates differences between layers. The slab's free faces can set its gap. The melt's height is fixed by an assumed volume for each oxide, which the added thickness mostly repeats.", "note": "This is one small glass. Its step scatters from glass to glass by 0.6 to 1.2 V, depending on the layer, so only the mean of many is a prediction. A state's shares are as our DFT code divides it among the atoms, and another division would give other shares.", "caution": "Some of these results are doubtful; see the notes after them.", "zero_of_the_shifts": "The blank only adds HfO₂ to HfO₂, which should shift nothing, yet its vacuum step lies 0.26 ± 0.05 V from that of the stack with no layer, for an unknown cause. So the zero of these shifts is unsure by about that much, and those from the blank were mostly more negative than the measured ones. This layer's mean shift is negative from the blank and positive from the stack with no layer, so the calculation doesn't show which way it moves a threshold.", "threshold_shift_of_all_cells_V": {"mean": -0.199, "standard_error": 0.074, "cells": 127, "mean_from_the_stack_with_no_layer": 0.061}, "left_out_of_the_mean_because": "the gap was under 0.2 eV", "r2SCAN": {"vacuum_step_hafnia_less_silica_eV": -2.38, "slab_gap_eV": 0.094, "highest_filled_state_shares": {"O": 0.94, "Si": 0.06, "Hf": 0.0, "Ho": 0.0, "Ti": 0.0}, "lowest_empty_state_shares": {"O": 0.22, "Si": 0.0, "Hf": 0.03, "Ho": 0.01, "Ti": 0.74}, "threshold_shift_V": 0.59, "largest_force_left_eV_per_angstrom": 0.084, "dopants": {"Ho": {"effective_coordination_number": 5.55, "oxygen_bond_angstrom": 2.258, "share_of_its_oxygens_on_Si": 0.5, "share_of_its_oxygens_on_Hf": 0.46}, "Ti": {"effective_coordination_number": 4.83, "oxygen_bond_angstrom": 1.916, "share_of_its_oxygens_on_Si": 0.2, "share_of_its_oxygens_on_Hf": 0.8}}, "Si_O_Si_bridges": 41, "oxygens_on_one_Si": 14, "O_O_bonds": 0}, "structure_from_the_learned_potentials": {"cell_angstrom": [10.5, 10.5, 29.0], "elements": "O O Si O Si O Si O O O O Si O Si O O Si O O O O O O Si O O O O Si O O O Si Si Si O O Si O O Si O Si O O Si Si O O Si O Si Si O Si Si O O O O O O O O O O O Si O O Si Si Hf O O Hf O Hf Hf O O O O O O Hf O Hf O O O O O Hf Hf O Hf Hf O O Hf Hf O O Hf Hf Hf O O Hf O Hf O O O O O O Hf Hf O O O Hf O Hf O O O O O O O O O O O O Hf O O O Hf Hf O Ho Ho O Ho O O Ho Ti O Ho O Ho O O Ti O O O O O", "tags": "111000110001001010101111110011110111101001001100010100001011100110110101222222112212222211212222122111211211212111222212121211211121111121121121111111111111111111111", "positions_angstrom": [[6.702, 2.628, 10.155], [7.766, 5.059, 10.38], [1.372, 6.164, 10.506], [10.055, 2.446, 8.903], [4.059, 4.326, 5.953], [10.076, 6.903, 7.744], [7.499, 6.047, 14.636], [8.116, 2.017, 12.204], [9.13, 8.247, 5.866], [6.52, 6.773, 7.708], [8.006, 0.011, 5.798], [5.232, 9.708, 10.722], [5.602, 4.932, 5.887], [1.937, 6.441, 5.645], [1.424, 7.588, 9.67], [5.473, 0.71, 6.535], [9.082, 3.901, 14.996], [7.048, 4.171, 7.94], [8.973, 6.872, 14.716], [9.766, 10.467, 7.651], [8.649, 0.529, 10.143], [5.744, 8.344, 9.965], [4.588, 0.252, 9.659], [3.447, 1.37, 9.403], [5.22, 4.896, 9.615], [1.747, 6.689, 11.997], [3.003, 5.303, 5.107], [2.064, 6.485, 7.27], [7.843, 1.557, 13.715], [7.835, 4.539, 14.174], [3.752, 2.924, 9.631], [8.397, 0.071, 13.953], [3.913, 1.186, 6.379], [8.802, 6.313, 10.516], [6.71, 4.153, 9.541], [6.479, 0.095, 11.373], [2.532, 5.211, 9.87], [9.46, 9.825, 6.161], [9.006, 4.231, 16.56], [7.665, 1.368, 7.992], [1.809, 9.397, 5.902], [8.17, 7.505, 9.548], [6.841, 5.403, 6.884], [6.835, 9.361, 7.911], [8.945, 6.989, 11.97], [1.386, 3.851, 13.937], [6.793, 7.977, 8.766], [0.389, 10.054, 5.377], [3.007, 0.001, 5.67], [4.879, 2.572, 13.889], [3.948, 2.685, 5.661], [3.738, 4.434, 9.071], [1.074, 7.456, 8.105], [0.328, 6.162, 5.34], [9.141, 1.09, 8.667], [9.542, 6.713, 6.218], [1.726, 0.582, 13.022], [3.537, 4.511, 7.434], [4.03, 1.892, 12.642], [4.14, 2.114, 15.269], [1.288, 2.697, 15.054], [3.166, 1.264, 7.825], [1.465, 8.93, 7.465], [1.694, 3.154, 12.494], [4.209, 9.195, 11.845], [2.218, 7.992, 5.14], [7.53, 8.518, 15.85], [7.456, 1.358, 10.869], [8.254, 5.712, 6.105], [2.378, 1.115, 10.648], [6.946, 0.243, 7.041], [2.482, 1.742, 12.166], [9.765, 8.748, 23.456], [2.761, 2.25, 21.887], [8.01, 4.654, 23.882], [8.014, 0.84, 22.367], [9.759, 2.252, 21.884], [4.512, 0.84, 22.37], [2.657, 2.177, 16.448], [7.928, 1.148, 20.255], [2.762, 7.498, 21.871], [1.013, 9.892, 23.888], [8.229, 8.881, 19.855], [8.016, 9.896, 23.888], [9.763, 4.971, 22.068], [6.264, 8.749, 23.46], [6.262, 10.225, 22.078], [1.015, 6.086, 22.35], [9.615, 1.28, 18.28], [4.427, 3.644, 19.986], [4.51, 9.896, 23.893], [2.972, 6.579, 17.998], [9.768, 7.498, 21.868], [2.764, 3.504, 23.469], [6.262, 3.507, 23.464], [8.011, 2.21, 23.84], [2.695, 2.541, 19.764], [9.761, 3.504, 23.466], [9.764, 10.225, 22.072], [4.524, 6.723, 15.866], [4.574, 10.219, 18.502], [7.772, 5.094, 18.01], [4.514, 2.208, 23.844], [2.972, 1.162, 18.227], [6.383, 7.772, 19.835], [1.013, 0.839, 22.366], [9.86, 2.53, 19.818], [9.195, 6.748, 17.913], [1.013, 7.45, 23.826], [9.818, 7.422, 19.822], [1.013, 4.648, 23.884], [2.95, 7.923, 16.364], [3.064, 3.686, 17.753], [2.698, 7.922, 14.256], [6.263, 4.972, 22.062], [8.016, 7.456, 23.822], [6.258, 2.251, 21.884], [2.765, 4.968, 22.07], [4.382, 5.088, 18.515], [8.014, 6.089, 22.348], [9.479, 9.453, 17.34], [4.514, 4.653, 23.884], [8.196, 3.631, 19.4], [2.763, 8.747, 23.458], [1.493, 0.434, 16.215], [8.018, 10.476, 18.581], [1.009, 2.205, 23.841], [4.399, 6.291, 20.207], [0.717, 7.658, 16.124], [4.606, 1.075, 20.184], [6.265, 7.501, 21.87], [7.017, 5.999, 16.171], [1.066, 1.103, 20.232], [2.754, 9.085, 18.131], [6.068, 6.577, 18.233], [4.533, 8.816, 19.92], [4.516, 7.455, 23.822], [6.286, 1.091, 18.222], [6.216, 2.508, 19.695], [2.763, 10.223, 22.075], [6.408, 9.083, 18.191], [0.994, 3.562, 19.553], [4.513, 6.087, 22.349], [2.65, 7.657, 19.72], [10.335, 5.686, 10.285], [0.16, 0.459, 14.544], [0.937, 10.412, 18.3], [2.282, 5.132, 14.266], [8.222, 8.525, 13.241], [1.019, 6.34, 20.242], [6.07, 3.982, 18.111], [2.166, 8.99, 12.346], [9.402, 7.863, 16.486], [0.042, 8.918, 13.523], [0.615, 6.778, 13.981], [4.619, 9.15, 16.507], [4.266, 6.156, 13.772], [10.361, 4.498, 14.098], [6.508, 6.9, 13.694], [6.054, 7.836, 16.617], [7.94, 6.282, 20.145], [8.996, 2.298, 14.679], [0.783, 8.741, 19.663], [4.935, 4.15, 13.706], [6.323, 1.839, 14.081]]}, "structure_after_r2SCAN": {"cell_angstrom": [10.5, 10.5, 29.0], "elements": "O O Si O Si O Si O O O O Si O Si O O Si O O O O O O Si O O O O Si O O O Si Si Si O O Si O O Si O Si O O Si Si O O Si O Si Si O Si Si O O O O O O O O O O O Si O O Si Si Hf O O Hf O Hf Hf O O O O O O Hf O Hf O O O O O Hf Hf O Hf Hf O O Hf Hf O O Hf Hf Hf O O Hf O Hf O O O O O O Hf Hf O O O Hf O Hf O O O O O O O O O O O O Hf O O O Hf Hf O Ho Ho O Ho O O Ho Ti O Ho O Ho O O Ti O O O O O", "tags": "111000110001001010101111110011110111101001001100010100001011100110110101222222112212222211212222122111211211212111222212121211211121111121121121111111111111111111111", "positions_angstrom": [[6.602, 2.514, 10.12], [7.669, 4.94, 10.392], [1.276, 6.03, 10.428], [10.055, 2.446, 8.903], [4.059, 4.326, 5.953], [10.076, 6.903, 7.744], [6.878, 5.641, 14.473], [7.856, 1.764, 12.234], [9.13, 8.247, 5.866], [6.52, 6.773, 7.708], [8.006, 0.011, 5.798], [5.029, 9.583, 10.675], [5.602, 4.932, 5.887], [1.937, 6.441, 5.645], [1.376, 7.522, 9.697], [5.473, 0.71, 6.535], [8.497, 3.52, 14.926], [7.048, 4.171, 7.94], [8.353, 6.472, 14.58], [9.766, 10.467, 7.651], [8.55, 0.433, 10.102], [5.635, 8.277, 9.891], [4.338, 0.158, 9.701], [3.252, 1.316, 9.408], [5.163, 4.767, 9.598], [1.598, 6.455, 11.963], [3.003, 5.303, 5.107], [2.064, 6.485, 7.27], [7.32, 1.219, 13.646], [7.26, 4.132, 14.065], [3.603, 2.854, 9.697], [7.788, -0.297, 13.875], [3.913, 1.186, 6.379], [8.708, 6.17, 10.503], [6.652, 4.037, 9.511], [6.296, -0.047, 11.285], [2.475, 5.141, 9.826], [9.46, 9.825, 6.161], [8.359, 3.824, 16.492], [7.665, 1.368, 7.992], [1.809, 9.397, 5.902], [8.101, 7.453, 9.643], [6.841, 5.403, 6.884], [6.835, 9.361, 7.911], [8.833, 6.698, 12.028], [0.805, 3.544, 13.843], [6.793, 7.977, 8.766], [0.389, 10.054, 5.377], [3.007, 0.001, 5.67], [4.321, 2.232, 13.841], [3.948, 2.685, 5.661], [3.682, 4.335, 9.058], [1.074, 7.456, 8.105], [0.328, 6.162, 5.34], [9.141, 1.09, 8.667], [9.542, 6.713, 6.218], [1.192, 0.248, 12.766], [3.537, 4.511, 7.434], [3.467, 1.604, 12.59], [3.624, 1.671, 15.208], [0.775, 2.32, 14.886], [3.166, 1.264, 7.825], [1.465, 8.93, 7.465], [1.137, 2.883, 12.386], [3.984, 9.003, 11.765], [2.218, 7.992, 5.14], [6.848, 8.114, 15.68], [7.318, 1.202, 10.8], [8.254, 5.712, 6.105], [2.032, 1.016, 10.469], [6.946, 0.243, 7.041], [1.947, 1.497, 12.019], [9.011, 8.205, 23.268], [2.007, 1.707, 21.699], [7.256, 4.111, 23.694], [7.26, 0.297, 22.179], [9.006, 1.71, 21.696], [3.758, 0.297, 22.182], [2.048, 1.67, 16.276], [7.192, 0.619, 20.078], [2.008, 6.955, 21.683], [0.259, 9.349, 23.7], [7.473, 8.374, 19.733], [7.262, 9.354, 23.7], [9.01, 4.428, 21.88], [5.51, 8.206, 23.272], [5.508, 9.682, 21.89], [0.261, 5.543, 22.162], [8.877, 0.762, 18.098], [3.698, 3.11, 19.808], [3.756, 9.353, 23.705], [2.295, 6.076, 17.802], [9.014, 6.956, 21.68], [2.01, 2.961, 23.281], [5.509, 2.964, 23.276], [7.257, 1.668, 23.652], [1.958, 2.018, 19.585], [9.008, 2.962, 23.278], [9.011, 9.682, 21.884], [3.89, 6.34, 15.644], [3.84, 9.703, 18.343], [7.059, 4.628, 17.886], [3.761, 1.666, 23.656], [2.248, 0.639, 18.064], [5.632, 7.246, 19.659], [0.259, 0.296, 22.178], [9.123, 2.006, 19.631], [8.529, 6.238, 17.763], [0.259, 6.907, 23.638], [9.091, 6.983, 19.632], [0.26, 4.105, 23.696], [2.283, 7.484, 16.187], [2.345, 3.168, 17.589], [2.115, 7.683, 14.131], [5.509, 4.429, 21.874], [7.262, 6.913, 23.634], [5.504, 1.708, 21.696], [2.011, 4.426, 21.882], [3.665, 4.57, 18.34], [7.26, 5.546, 22.16], [8.798, 8.875, 17.317], [3.761, 4.11, 23.696], [7.451, 3.109, 19.25], [2.009, 8.204, 23.27], [0.798, -0.01, 16.013], [7.291, 9.953, 18.418], [0.255, 1.662, 23.653], [3.665, 5.752, 20.033], [0.075, 7.175, 15.954], [3.864, 0.542, 20.021], [5.511, 6.958, 21.682], [6.377, 5.596, 16.008], [0.319, 0.577, 20.037], [2.007, 8.583, 17.958], [5.324, 6.075, 18.044], [3.788, 8.279, 19.741], [3.763, 6.912, 23.634], [5.554, 0.58, 18.052], [5.492, 1.998, 19.504], [2.009, 9.68, 21.887], [5.696, 8.572, 18.048], [0.258, 3.033, 19.371], [3.76, 5.544, 22.161], [1.904, 7.129, 19.522], [10.236, 5.603, 10.203], [-0.414, 0.141, 14.271], [0.212, 9.918, 18.094], [1.658, 4.861, 14.152], [7.68, 8.177, 13.179], [0.267, 5.842, 20.051], [5.359, 3.49, 17.94], [1.955, 8.732, 12.236], [8.788, 7.351, 16.339], [-0.586, 8.62, 13.515], [-0.001, 6.505, 13.706], [3.921, 8.73, 16.379], [3.624, 5.788, 13.571], [9.776, 4.143, 14.059], [5.94, 6.495, 13.485], [5.386, 7.396, 16.441], [7.194, 5.755, 19.941], [8.433, 1.902, 14.697], [0.08, 8.263, 19.506], [4.323, 3.82, 13.727], [5.792, 1.548, 13.912]]}, "notes_on_the_results": {"known_limit": "Where our DFT code holds a lanthanide's 4f shell in the core, it uses pslibrary's PAW files with an added f projector. That projector was set by agreement with VASP, so a repeat in VASP isn't wholly independent. "}, "run_times": ["melt and quench of 2 cells with the learned potential PET-MAD, 64 runs (165 atoms): 2,099 to 6,058 s each on 4 vCPUs (AMD EPYC, Intel Xeon).", "r²SCAN relaxation in our DFT code, 128 runs (165 atoms): 140 to 911 s each on 16 vCPUs (AMD EPYC, Intel Xeon).", "HSE06 single point in our DFT code, 4 runs (165 atoms): 481 to 736 s each on 16 vCPUs (AMD EPYC)."]}